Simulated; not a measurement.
{"step": "CH3Br* → CH3* + Br*", "face": "Mo₃Si(110)", "about": "Part of a network of reactions for the thermal atomic layer deposition of Mo3Si on itself. The slab was cut from the crystal at rev-vdW-DF2's lattice (a = 4.891 Å), and is 6.7 Å thick, with its lowest 44% of atoms held and Si outermost. In rev-vdW-DF2 it had the lowest surface energy of 15 endings of 5 low-index faces that aren't polar, each in its smallest cell, at chemical potentials midway between those of the film's equilibria with its two neighbouring solids. In rev-vdW-DF2's tests of this slab with Cl, CO and an adatom, a finer k-mesh than the energies' moved an energy of adsorption by up to 0.008 eV (0.5%), a wider cell (where the site was the same) by 0.005 eV (0.3%), and more held layers by 0.05 eV (3.1%), where the percentages are of those energies' mean size.", "method": "Plane-wave PAW DFT in our DFT code. rev-vdW-DF2 made the structures and vibrations, from starts that learned potentials proposed, and r²SCAN+rVV10, optB88-vdW and RPBE are single points on those structures. optB88-vdW is close kin to rev-vdW-DF2, so their agreement shows little, and RPBE has no dispersion, so it binds large fragments too weakly. A star marks what is adsorbed. Each fragment is alone in its cell on a clean face, where a film that grows is crowded and rough. Energies are electronic, with no zero-point energy unless they say so. The slab is Mo48Si24, with its lowest 32 atoms held, in a cell of 1.35 nm² by 25 Å, with a dipole correction. Its k-mesh is 2×2 shifted for structures and 3×3 shifted for energies, which are extrapolated from a Gaussian smearing of 0.2 eV. Each energy had a search for lower electronic states. rev-vdW-DF2's also tested for a magnet, and the other methods have spin only where it found one. Wavenumbers are with the slab held still, so by the reduced mass the stretch of a bond to one of its atoms is too low, by up to about half where that atom is much the lighter. Reactants and products are each at their lowest found, and apart, from runs that aren't among those timed here. Free molecules and solids were relaxed in rev-vdW-DF2 too, in cells and meshes of their own, and each method has one cutoff for them and the slab. Atoms count as bonded within 1.22 times the sum of their covalent radii plus 0.1 Å, and hollows of different stacking aren't told apart.", "search": "The learned potential PET-MAD began 18 scans and 40 guesses with the bonds half made, and refined the lowest, which it also tried at 24 other places. Another learned potential climbed from 32 copies of the lowest tops. DFT tried 4 of the lowest paths, and a lower one may exist. Moves between sites and conformers are taken to be faster than the step. One calculator jumped between all these structures, which is the likely cause of any warning on its trajectory's energy.", "known_errors": ["Against 15 barriers of small molecules on Ru, Rh, Ir and NiAl, derived from measurements (three are those of functionals that match molecular beams, one of them RPBE), the mean absolute error was 0.41 eV (46% of the mean size) in rev-vdW-DF2, 0.50 (55%) in r²SCAN+rVV10, 0.35 (39%) in optB88-vdW and 0.16 (18%) in RPBE. On average rev-vdW-DF2 put the 7 from the gas 0.56 eV (77%) too low, the 5 splittings on the surface 0.29 eV (31%) too low and the 3 recombinations 0.28 eV (22%) too high. In rev-vdW-DF2, 29 differences between them of over 0.2 eV (0.87 on average) were 58% off, and 86% had the right sign. So rev-vdW-DF2 missed our pass mark (0.2 eV and 25%, with differences under 50% off and 85% right in sign). RPBE met it. Trends between faces are barely tested. No measured case had a halogen, a precursor or a large ligand, or was on Mo or a silicide.", "A random 162 steps were searched again on PET-MAD alone, about three times as hard and from another seed. In rev-vdW-DF2 its top was over 0.1 eV lower (about 14% of a typical barrier) in 24, and that much higher in 11. Only 10 of the lower ones were converged saddles that lead to the products, and those were at most 0.5 eV lower.", "As a test of the program alone, VASP made r²SCAN+rVV10 single points on the same structures for 1099 steps of smaller fragments without spin. Its barriers differed from our DFT code's by a mean 0.004 eV (0.6% of their mean size), and by at most 0.03."], "outcome": "The top is a saddle that was converged on DFT's forces, with a negative curvature along its mode. DFT relaxations from its two sides gave the structures before and after it. Those could stop at 0.05 eV/Å, so either may be a shelf and no true minimum.", "top_above_the_reactants_eV": {"rev-vdW-DF2": 0.92, "r²SCAN+rVV10": 1.1, "optB88-vdW": 0.89, "RPBE": 1.01, "range": "0.21 eV, 21% of their mean size (0.21 eV without RPBE)"}, "top_above_the_free_molecule_eV": {"rev-vdW-DF2": 0.32, "r²SCAN+rVV10": 0.46, "optB88-vdW": 0.27, "RPBE": 1.0, "range": "0.73 eV, 142% of their mean size (0.19 eV without RPBE)", "signs": "agree"}, "reaction_energy_eV": {"rev-vdW-DF2": -1.25, "r²SCAN+rVV10": -1.3, "optB88-vdW": -1.26, "RPBE": -1.21, "range": "0.09 eV, 7% of their mean size (0.05 eV without RPBE)", "signs": "agree"}, "rates": {"about": "By transition-state theory, at kT/h over the highest in free energy of the top and the two sides, with no tunnelling, diffusion or count of equivalent paths. Where two fragments meet, a constant is per site, and is to be multiplied by both coverages. The adsorbate's atoms vibrate harmonically on a rigid slab, with imaginary modes and those under 50 cm⁻¹ raised to that, which understates the entropy of what is loosely bound.", "°C": [200, 300, 400], "forward": {"rev-vdW-DF2_zero_point_change_to_the_top_eV": -0.09, "rev-vdW-DF2_prefactor_over_the_top_at_300_°C_per_s": "7.5e+12", "log10_rate_constant_per_s": {"rev-vdW-DF2": [4.0, 5.6, 6.7], "r²SCAN+rVV10": [2.0, 4.0, 5.4], "optB88-vdW": [4.2, 5.8, 6.9], "RPBE": [3.0, 4.8, 6.0], "range": [2.2, 1.8, 1.5], "range_without_RPBE": [2.2, 1.8, 1.5]}}, "backward": {"rev-vdW-DF2_zero_point_change_to_the_top_eV": -0.04, "rev-vdW-DF2_prefactor_over_the_top_at_300_°C_per_s": "5.3e+12", "log10_rate_constant_per_s": {"rev-vdW-DF2": [-9.9, -5.9, -3.1], "r²SCAN+rVV10": [-12.4, -8.0, -4.8], "optB88-vdW": [-9.8, -5.8, -3.0], "RPBE": [-10.5, -6.4, -3.5], "range": [2.6, 2.2, 1.8], "range_without_RPBE": [2.6, 2.2, 1.8]}}, "from_the_gas": {"about": "Of an ideal gas that is trapped at every collision, and then either leaves or takes this step, on 15 sites a nm².", "collisions_per_site_and_s_at_10_Pa": [8300.0, 7500.0, 6900.0], "log10_chance_per_collision": {"rev-vdW-DF2": [-5.5, -4.8, -4.3], "r²SCAN+rVV10": [-7.0, -6.1, -5.3], "optB88-vdW": [-5.0, -4.4, -3.9], "RPBE": [-12.8, -10.8, -9.4], "range": [7.8, 6.4, 5.5], "range_without_RPBE": [2.0, 1.7, 1.4]}}}, "in_rev-vdW-DF2": {"apart": {"CH3Br*": "Br to 1 Mo", "Br*": "Br to 1 Mo and 1 Si", "CH3*": "C to 1 Si"}, "along_the_path": {"before": {"eV_against_the_top_on_the_structures_mesh": -0.9, "parting_C1–Br5_Å": 1.98, "bonded": "Br to 1 Mo"}, "top": {"eV_against_the_top_on_the_structures_mesh": 0.0, "parting_C1–Br5_Å": 2.62, "bonded": "Br to 1 Mo"}, "after": {"eV_against_the_top_on_the_structures_mesh": -2.18, "parting_C1–Br5_Å": 3.69, "bonded": "C to 1 Si; Br to 1 Mo and 1 Si"}}, "at_the_top": {"bonds_to_the_slab_Å": {"Br5–Mo(s)": [2.62]}, "own_bonds_Å": {"C1–H2": 1.09, "C1–H3": 1.09, "C1–H4": 1.09}, "bader_charge_e": -0.35, "bader_charges_e": {"C1": -0.14, "H2": 0.05, "H3": 0.04, "H4": 0.04, "Br5": -0.35}, "work_function_eV": {"clean": 4.7, "with_it": 4.69}, "d_band_centre_of_the_bonded_atoms_when_clean_eV": -0.28, "largest_move_of_a_slab_atom_Å": 0.12, "wavenumbers_cm-1": "326i 45 54 59 126 142 194 542 559 931 1354 1391 2993 3143 3150", "structure_Å": "C1 0.00 0.00 2.73; H2 -0.42 0.39 3.66; H3 0.75 0.64 2.26; H4 0.20 -1.07 2.74; Br5 -2.36 0.87 2.00; Mo(s) -2.63 0.28 -0.54"}}, "notes": ["No barrier was sought between the gas and its adsorbed state."], "run_times": ["a search for a fragment's poses with the learned potential PET-MAD (77 atoms): 210 s on 16 vCPUs (AMD EPYC).", "a search for a step's saddles with the learned potential PET-MAD (77 atoms): 636 s on 16 vCPUs (AMD EPYC).", "rev-vdW-DF2 search for a saddle and its ends in our DFT code, with the learned potential PET-MAD choosing the steps, 2 runs (77 atoms): 978 to 1,093 s each on 16 vCPUs (AMD EPYC).", "rev-vdW-DF2 relaxation of a slab in our DFT code (72 atoms): 31 s on 16 vCPUs (AMD EPYC).", "rev-vdW-DF2 single point on a slab in our DFT code, with a search for lower electronic states, 3 runs (72 to 77 atoms): 15 to 521 s each on 16 vCPUs (AMD EPYC).", "r²SCAN+rVV10 single point on a slab in our DFT code, with a search for lower electronic states, 2 runs (72 to 77 atoms): 108 to 214 s each on 16 vCPUs (AMD EPYC).", "optB88-vdW single point on a slab in our DFT code, with a search for lower electronic states, 2 runs (72 to 77 atoms): 43 to 57 s each on 16 vCPUs (AMD EPYC).", "RPBE single point on a slab in our DFT code, with a search for lower electronic states, 2 runs (72 to 77 atoms): 35 to 54 s each on 16 vCPUs (AMD EPYC).", "searches for saddles and their ends with a learned potential, and not DFT (77 atoms): 24 s on one shared H100.", "rev-vdW-DF2 force constants of an adsorbate by finite differences in our DFT code (77 atoms): 589 s on 16 vCPUs (AMD EPYC)."]}